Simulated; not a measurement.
{"formula": "Li3SrP2", "space_group": "C2/m", "property": "spin–orbit splittings at the band edges", "method": {"name": "r²SCAN with spin–orbit coupling", "program": "dft", "known_error": "In our tests on 11 semiconductors with no atom heavier than tellurium, r²SCAN's split-off energies were typically 5% under the measured ones (in Carrier and Wei, arXiv:cond-mat/0403409), while its gaps are usually too narrow, and its spin splittings have had only one test against measurement (Sakano et al., arXiv:1205.3005)."}, "notes": ["The bands, and so the gap, were made self-consistent with spin–orbit coupling, with no atom moved.", "The crystal has an inversion, which with time reversal keeps every level twofold, so no band's spins are split.", "Coordinates of k are in the reciprocal axes of the conventional cell."], "structure": {"cell": {"a": 15.088, "b": 4.236, "c": 7.612, "beta": 115.45}, "sites": [["Li", "4i", 0.0314, 0, 0.3514], ["Li", "4i", 0.3171, 0, 0.5485], ["Li", "4i", 0.3929, 0, 0.2949], ["Sr", "4i", 0.1496, 0, 0.0766], ["P", "4i", 0.1811, 0, 0.6738], ["P", "4i", 0.4841, 0, 0.8414]], "relaxed_in": "r²SCAN", "starting_structure": "a calculated one from the Alexandria database"}, "values": {"r²SCAN_gap_without_the_coupling_eV": 0.57, "r²SCAN_gap_with_the_coupling_eV": 0.57, "valence_top_at": "zone-boundary point k = (1, 0, −0.5)", "conduction_bottom_at": "zone-boundary point k = (0.5, 0.5, −0.5)", "valence_spin_splitting_meV": 0, "valence_spin_splitting_coefficient_α_eV_Å": 0, "conduction_spin_splitting_meV": 0, "conduction_spin_splitting_coefficient_α_eV_Å": 0}, "ground_state": {"method": "r²SCAN", "program": "dft", "energy_above_hull_meV_per_atom": 11, "magnetic_order": "none"}, "notes_on_the_results": {"notes": ["Without the coupling, neither edge is a threefold level that lies clear of the other bands, so no split-off energy is given.", "The remaining notes are on the crystal's structure and ground state.", "At its size, the gap in r²SCAN is typically 20 to 40% too narrow, by our tests, and can be under half the real one."]}, "run_times": {"this_property": ["r²SCAN+SOC single point with band energies (12 atoms, 80 k-points, with a search for the band edges over many further k-points): 9 s on 16 vCPUs (AMD EPYC)."]}}